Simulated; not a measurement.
{"formula": "LaAgNb2O7", "space_group": "I-4m2", "property": "relaxed structure and formation energy", "method": {"name": "r²SCAN", "program": "dft", "known_error": "On oxides and halides in our tests, it missed measured formation enthalpies by 0.07 eV per atom and volumes by 1% on average. Its competing phases and elements may have used any of our builds. Put on one zero, their energies agreed within 0.13 meV per atom in nine of ten, but about one magnetic run in fifty ended in another state."}, "notes": ["A learned potential took the relaxation's first steps, and DFT finished it. No distortion of lower symmetry was looked for, except any that an order of spins or orbitals brings, so the crystal may be unstable against one.", "The hull is built from a list of measured and predicted phases of these elements, in the same method. Most of those were relaxed by a learned potential and then loosely by DFT, which in a few left the potential's cell as it was.", "In our tests the cohesive energies of 22 transition metals missed by 0.4 eV per atom on average, and a compound carries its elements' errors in proportion.", "A label such as O1 counts that element's sites, in the structure's order.", "The relaxed crystal is itself among the listed phases, one from the Materials Project.", "r²SCAN puts Cu's and Ag's filled d levels too high, so such a compound's gap is typically 0.8 to 1.5 eV too narrow, and can close."], "values": {"formation_energy_eV_per_atom": -2.766, "energy_above_hull_meV_per_atom": 54, "cohesive_energy_eV_per_atom": 6.36, "band_gap_eV": 1.51, "gap_is_direct": false, "least_direct_gap_eV": 1.53, "density_g_per_cm3": 5.58, "volume_Å3_per_atom": 14.73, "magnetic_order": "none", "dimensions_of_bonding": 3, "is_polar": false, "nearest_neighbours_Å": {"Nb–O": 1.79, "Ag–O": 2.34, "La–O": 2.67}, "neighbours": {"Ag": "4 O at 2.34 Å [AgO₄ tetrahedron]", "La": "12 O (4 at 2.67, 4 at 2.69 and 4 at 2.75 Å) [LaO₁₂ cuboctahedron]", "Nb": "6 O (1 at 1.79, 4 at 1.99 and 1 at 2.27 Å) [NbO₆ octahedron, uneven bonds, angles 77 to 103°]", "O1": "2 Nb at 2.27 Å (180° apart) and 4 La at 2.75 Å", "O2 and O3": "2 Nb at 1.99 Å (155 to 156° apart) and 2 La at 2.67 to 2.69 Å", "O4": "1 Nb at 1.79 Å and 2 Ag at 2.34 Å"}, "shortest_distances_of_other_pairs_Å": {"La–Nb": 3.57, "Ag–Nb": 3.65, "Ag–Ag": 3.89, "La–La": 3.89, "Nb–Nb": 3.89}, "lowest_mixture_of_other_formulas": [{"formula": "LaNbO4", "space_group": "C2/c", "share_of_atoms": 0.545, "formation_energy_eV_per_atom": -3.424, "structure_is_from": "the Materials Project"}, {"formula": "AgNbO3", "space_group": "C2/m", "share_of_atoms": 0.455, "formation_energy_eV_per_atom": -2.095, "structure_is_by_analogy": true}], "energy_above_that_mixture_meV_per_atom": 54}, "measured": ["Measured on LaNb2AgO7 (I41/acd): volume 14.63 Å³/atom (diffraction)."], "structure": {"cell": {"a": 3.888, "c": 21.438}, "sites": [["Ag", "2a", 0, 0, 0], ["La", "2c", 0, 0.5, 0.25], ["Nb", "4f", 0, 0.5, 0.6441], ["O", "2d", 0, 0.5, 0.75], ["O", "4e", 0, 0, 0.1633], ["O", "4e", 0, 0, 0.3354], ["O", "4f", 0, 0.5, 0.5609]], "relaxed_in": "r²SCAN", "before_relaxation": {"source": "a calculated one from the Materials Project", "space_group": "I-4m2", "cell": {"a": 3.936, "c": 21.915}, "sites": [["Ag", "2a", 0, 0, 0], ["La", "2c", 0, 0.5, 0.25], ["Nb", "4f", 0, 0.5, 0.6462], ["O", "2d", 0, 0.5, 0.75], ["O", "4e", 0, 0, 0.1661], ["O", "4e", 0, 0, 0.3336], ["O", "4f", 0, 0.5, 0.5631]]}}, "notes_on_the_results": {"notes": ["Through its 4 O, Ag shares corners with 4 Ag (Ag–O–Ag 112°) and 4 Nb. Through its 12 O, La shares faces with 4 La and 8 Nb, and corners with 4 La. Through its 6 O, Nb shares faces with 4 La, and corners with 2 Ag and 5 Nb (Nb–O–Nb 155 to 180°).", "The formation energy is relative to fcc Ag, double hcp La, bcc Nb and O₂ molecules.", "The AgNbO₃ in the mixture lies 15 meV per atom below a measured form, which is in space group Pbcm (COD 1100916).", "Another structure of this formula, in space group P4_2/mmc, is level with the crystal, and has nearly the same volume.", "No moments survive from a start with parallel spins.", "The band gap is indirect, from a point near k = (0.07, 0.07, 0) to the zone-boundary point k = (0, 0, 1). The least direct gap lies at Γ. Here k is in the reciprocal axes of the conventional cell."]}, "run_times": {"relaxation_and_ground_state": ["The learned potential PET-MAD, first guess at the structure, which DFT may not use (11 atoms): 14 s on 4 vCPUs (AMD EPYC).", "r²SCAN single point, 2 runs (11 atoms): 8 s (64 k-points, spin-polarised) and 10 s (256 k-points) on 4 vCPUs (Intel Xeon 6975P-C).", "r²SCAN relaxation (11 atoms, 64 k-points, 7 steps): 13 s on 4 vCPUs (Intel Xeon 6975P-C).", "r²SCAN single point with band energies (11 atoms, 72 k-points, bands at 57 k-points): 3 s on one H100 GPU.", "r²SCAN single point with band energies (11 atoms, 72 k-points, bands at 15 k-points): 7 s on 4 vCPUs (AMD EPYC 9R45).", "Together these used 3.5 vCPU-minutes and 3 s of an H100."]}}